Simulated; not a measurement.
{"formula": "CaScBi", "space_group": "I4/mmm", "property": "magnetic ground state among collinear orders", "method": {"name": "r²SCAN+rVV10", "program": "dft", "known_error": "On metals with no moment on V to Ni or in an f shell in our tests, it told rightly whether a magnet has a net moment or is an antiferromagnet in 4 of 7, gave moments to 7 of 18 that have no magnetic order, and made weak magnets' moments several times too large. Its competing phases and elements may have used one too. Put on one zero, their energies agreed within 0.13 meV per atom in nine of ten, but about one magnetic run in fifty ended in another state."}, "notes": ["The moments are spins alone, and a site's is that within a sphere whose radius is about 0.4 of its atom's shortest bond.", "The values with spin–orbit coupling rest on a further run, with no atom moved and the spins started along c. All the others leave it out.", "The polarisation is averaged over about 0.1 eV.", "r²SCAN+rVV10 can give a metal moments that are too large, or that the real one lacks, and can choose the wrong order."], "caution": "Some of these results are doubtful; see the notes after them.", "values": {"magnetic_order": "ferromagnetic", "kind_of_order_is_decided_in_this_method": false, "net_moment_μB_per_formula_unit": 0.78, "magnetisation_T": 0.11, "site_moments_μB": {"Sc": 0.54}, "spin_polarisation_at_fermi_level_percent": 54, "with_spin_orbit": {"sizes_of_spin_moments_μB": {"Sc": 0.52}, "net_spin_moment_μB_per_formula_unit": 0.75}, "without_it_on_the_same_k_points": {"sizes_of_spin_moments_μB": {"Sc": 0.52}, "net_spin_moment_μB_per_formula_unit": 0.74}, "list_of_orders": [{"order": "parallel spins", "energy_meV_per_magnetic_atom": 0}, {"order": "spins opposed in none of the Sc–Sc pairs at 3.23 Å and all at 8.22 Å", "energy_meV_per_magnetic_atom": 0.7}, {"order": "spins opposed in 1/4 of the Sc–Sc pairs at 3.23 Å and none at 8.22 Å", "energy_meV_per_magnetic_atom": 24}, {"order": "spins opposed in half of the Sc–Sc pairs at 3.23 Å and half at 8.22 Å (0.4 μB on Sc)", "energy_meV_per_magnetic_atom": 54}]}, "structure": {"cell": {"a": 4.569, "c": 16.435}, "sites": [["Ca", "4e", 0, 0, 0.17], ["Sc", "4c", 0, 0.5, 0], ["Bi", "4e", 0, 0, 0.3692]], "relaxed_in": "r²SCAN+rVV10", "starting_structure": "a calculated one from the Alexandria database"}, "ground_state": {"method": "r²SCAN+rVV10", "program": "dft", "energy_above_hull_meV_per_atom": 0}, "notes_on_the_results": {"notes": ["By their coarse meshes of k-points, the list's energies can be several meV off.", "The magnetic order is undecided, since the lowest states are too close to rank with confidence. One of them has opposed spins and no net moment, and the values are for another.", "This is the lowest state found from ten collinear starts. The list's distances and energies, per Sc, are from rougher runs with fewer k-points, on the structure relaxed from parallel spins. With the full k-points, and relaxed only where that promised a gain, the best other state lies 1.4 meV per Sc higher. The list leaves out further states, from +64 up."]}}